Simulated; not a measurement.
{"formula": "NaCeTe2", "space_group": "R-3m", "property": "band gap", "method": {"name": "HSE06, without phonons or spin–orbit coupling", "program": "dft", "known_error": "We have no test on such magnets, and in our tests on 44 magnetic insulators of 3d metals HSE06 missed the measured gap by 0.7 eV on average."}, "notes": ["Whether the gap is direct is judged in the zone of the magnetic cell, which is twice as large as the crystal's primitive cell and folds its bands.", "Spin–orbit coupling, which is left out, splits a partly filled f shell, and may change this gap markedly.", "The remaining notes are on the crystal's structure and ground state.", "r²SCAN leaves the 4f electron of trivalent Ce at the Fermi level, which can make an insulator a metal. A partly filled 4f shell has several states in r²SCAN, and a calculation can end in one that is up to 0.1 eV per atom above the lowest.", "r²SCAN+rVV10 can choose the wrong magnetic order, or give one to a crystal that really has none."], "caution": "The crystal's structure or ground state is in some doubt; see the notes after the results.", "structure": {"cell": {"a": 4.578, "c": 22.165}, "sites": [["Na", "3a", 0, 0, 0], ["Ce", "3b", 0, 0, 0.5], ["Te", "6c", 0, 0, 0.2478]], "relaxed_in": "r²SCAN+rVV10", "starting_structure": "a calculated one from the Open Quantum Materials Database"}, "values": {"band_gap_eV": 2.1, "gap_type": "indirect", "least_direct_gap_eV": 2.27, "band_gap_with_spin_orbit_eV": null}, "ground_state": {"method": "r²SCAN+rVV10", "program": "dft", "energy_above_hull_meV_per_atom": 0, "band_gap_eV": 0.99, "band_gap_with_spin_orbit_eV": 0.91, "magnetic_order": "antiferromagnetic", "kind_of_order_is_decided_in_this_method": false}, "notes_on_the_results": {"notes": ["HSE06 with spin–orbit coupling isn't set up here for magnets. The change that the coupling makes in r²SCAN+rVV10 would leave a gap of 2.03 eV, but what it does to this partly filled shell there needn't hold in HSE06.", "The remaining notes are on the crystal's structure and ground state.", "The magnetic order is undecided, since the states that were compared may fill their orbitals differently."]}, "run_times": {"this_property": ["HSE06 single point with band energies (8 atoms, 36 k-points, bands at 4 k-points, spin-polarised): 2.6 min on 16 vCPUs (AMD EPYC)."]}}